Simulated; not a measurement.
{"formula": "La5Ru3In2", "space_group": "I2_13", "property": "Mössbauer parameters", "of": {"nucleus": "99Ru"}, "method": {"name": "r²SCAN", "program": "dft", "known_error": "In our tests its isomer shifts missed 11 measured ones by 0.06 mm/s on average, of a range of 1.9."}, "notes": ["The parameters are for atoms at rest. Velocities are for the γ ray of 89.4 keV. The coupling is eQVzz, for the excited level's tabulated quadrupole moment Q of +231 mb (Stone, IAEA, INDC(NDS)-0833, 2021).", "The isomer shift is against Ru metal, from the density at the nucleus by a straight line that is fitted to the measured shifts of 11 sites. Four of those are complex ions, which we calculated in salts of our own choice. We haven't compared this nucleus's calculated couplings with measured ones.", "Spin–orbit coupling is left out, which can move the gradients at and beside In. In our tests it moved some heavy elements' by next to nothing, and Bi's in Bi₂Se₃ by over half."], "values": {"sites": {"Ru": {"isomer_shift_mm_per_s": -0.07, "quadrupole_coupling_mm_per_s": -1.18, "Vzz_1e21_V_per_m2": -15.3, "asymmetry": 0.69, "Vzz_axis": "at 40° to its shortest bond (to In)"}}}, "structure": {"cell": {"a": 10.131}, "sites": [["La", "8a", 0.1006, 0.1006, 0.1006], ["La", "12b", 0.4372, 0, 0.25], ["Ru", "12b", 0.8839, 0, 0.25], ["In", "8a", 0.293, 0.293, 0.293]], "relaxed_in": "r²SCAN", "starting_structure": "a guess, made by putting other elements into another crystal's structure, and relaxing or resizing it with learned potentials"}, "ground_state": {"method": "r²SCAN", "program": "dft", "energy_above_hull_meV_per_atom": 0, "magnetic_order": "none"}, "notes_on_the_results": {"notes": ["By Löwdin's projections, Ru's d orbitals hold 7.55 electrons, and dxy + dx²−y² − (dxz + dyz)/2 − dz² is +0.06, with z along the axis of Vzz. These counts move charge from anions to cations, so they compare only between sites with like neighbours, and to about 0.03 electron. A positive imbalance makes Vzz more positive, but uneven p orbitals, which aren't counted, often outweigh it."]}, "run_times": {"this_property": ["r²SCAN single point with electric field gradients, 2 runs (20 atoms): 23 s (8×8×8 k-mesh) and 39 s (6×6×6 k-mesh) on 16 vCPUs.", "r²SCAN single point (20 atoms, 6×6×6 k-mesh): 14 s on 16 vCPUs (AMD EPYC).", "Together these used 20 vCPU-minutes."]}}